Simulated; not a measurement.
{"formula": "Ta5Nb6Pd", "space_group": "Immm", "property": "plasma frequency and Fermi velocity", "method": {"name": "r²SCAN", "program": "The DFT code and BoltzTraP2 26.3.1", "known_error": "In our tests on 28 metals, its plasma frequencies missed the measured ones by 13% in the median and were mostly too high, most of all in the magnets Fe and FeSn, at 1.7 and 2.6 times the measured."}, "notes": ["BoltzTraP2 interpolated the bands from 1173 irreducible k-points. The sums over the Fermi surface are at 300 K, without spin–orbit coupling. The plasma frequency is Drude's, unscreened. All electrons are taken to have one mean free path λ, which isn't calculated. Correlations that make electrons heavier are left out."], "structure": {"cell": {"a": 4.71, "b": 6.569, "c": 13.758}, "sites": [["Ta", "2a", 0, 0, 0], ["Ta", "4i", 0, 0, 0.3321], ["Ta", "4j", 0.5, 0, 0.1652], ["Nb", "4h", 0, 0.2511, 0.5], ["Nb", "8l", 0, 0.2484, 0.1673], ["Pd", "2d", 0.5, 0, 0.5]], "relaxed_in": "r²SCAN", "starting_structure": "a calculated one from the Alexandria database"}, "values": {"plasma_frequency_eV": 5.46, "rms_fermi_velocity_1e5_m_per_s": 4.56, "resistivity_times_mean_free_path_1e-16_ohm_m2": 8.18, "lowest_plasma_frequency_eV": 4.91, "highest_plasma_frequency_eV": 6.37, "resistivity_times_mean_free_path_along_best_axis_1e-16_ohm_m2": 6.34, "resistivity_times_mean_free_path_along_worst_axis_1e-16_ohm_m2": 9.84}, "ground_state": {"method": "r²SCAN", "program": "dft", "energy_above_hull_meV_per_atom": 37, "magnetic_order": "none"}, "notes_on_the_results": {"notes": ["The plasma frequency is 6.37 eV along b, 4.97 along a and 4.91 along c, with a root mean square of 5.46. On their own k-mesh, these sums have 0.97 states per eV and atom at the Fermi level.", "The resistivity times λ is 6.34 × 10⁻¹⁶ Ω m² along b, 9.30 along c and 9.84 along a, with a harmonic mean of 8.18."]}, "run_times": {"this_property": ["r²SCAN single point with band energies, 8 runs (12 atoms, 192 k-points): from 10 s (bands at 66 k-points) to 28 s (bands at 320 k-points) on 16 vCPUs (AMD EPYC), summing to 2.9 min.", "BoltzTraP2, band interpolation and Boltzmann transport, 4 runs (12 atoms): from 4 s (12 bands, 66 irreducible k-points) to 13 s (13 bands, 1,173 irreducible k-points) on 4 vCPUs (AMD EPYC), summing to 29 s.", "Together these used 48 vCPU-minutes."]}}